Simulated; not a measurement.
{"formula": "CuInGeSe4", "space_group": "I-4", "property": "lattice thermal conductivity", "of": {"temperature_K": 600}, "method": {"name": "the phonons' Boltzmann equation with three-phonon, four-phonon and isotope scattering, and wave-like tunnelling between branches, on forces from r²SCAN+rVV10", "program": "The DFT code, phono3py 4.13 and FourPhonon 1.3, with our own scripts for the force constants", "known_error": "In our test of r²SCAN near 300 K on 44 crystals that are bonded in three dimensions, it lay typically 13% above single crystals' measured values and 50% above polycrystals', and one in ten was off by a factor of 2."}, "notes": ["The crystal is taken as perfectly ordered, and any mixing of its elements on one kind of site, as in a solid solution, would usually lower the conductivity, and greatly if their masses differ widely.", "The conductivity is a mean over directions, for the perfect lattice as it is at 0 K, whether or not that survives to this temperature.", "The force constants were fitted to the forces in 206 randomly displaced supercells, with Born charges found by perturbation theory with r²SCAN.", "The strongest bonds set the cubic forces' share, which says little of a loosely held atom.", "The carriers' medians are weighted by the heat that each mode carries, and that of the free path needn't be the product of the other two. These medians follow whichever modes still carry the heat, so more scattering can raise them.", "Branches are counted from the lowest at each wavevector.", "The phonons' mesh has 1,694 wavevectors, and a listed mode's share of the heat is that of all its equivalent wavevectors together. The modes nearest Γ also stand for the longer waves that the mesh misses, so their shares, and those of the lowest frequencies, depend on the mesh. The four-phonon rates are sampled at random, so the lifetime and share of a mode that is scattered mostly that way can be far off.", "Tunnelling between branches is in the conductivity, and is left out of the shares of the heat and of the medians.", "Wavevectors q are in the reciprocal axes of the conventional cell.", "The remaining notes are on the crystal's structure and ground state.", "r²SCAN+rVV10 puts Cu's and Ag's filled d levels too high, so such a compound's gap is typically 0.6 to 1.1 eV too narrow, and can close."], "values": {"conductivity_W_per_m_K": 2.1, "conductivity_by_axis_W_per_m_K": {"a": 1.8, "b": 1.8, "c": 2.8}, "isotopically_pure_conductivity_W_per_m_K": 2.1, "conductivity_in_100_nm_grains_W_per_m_K": 1.4, "conductivity_by_axis_within_one_100_nm_grain_W_per_m_K": {"a": 1.2, "b": 1.2, "c": 1.9}, "frequency_below_which_heat_is_carried_in_100_nm_grains_cm-1": {"50%": 37, "90%": 65}, "percent_of_heat_by_the_lowest_three_branches_in_100_nm_grains": 88, "lattice_thermal_diffusivity_mm2_per_s": 1.3, "isochoric_heat_capacity_MJ_per_m3_K": 1.63, "heat_carriers": {"median_free_path_nm": 38, "median_speed_km_per_s": 1.8, "median_lifetime_ps": 17, "percent_of_heat_capacity_that_carries_half_the_heat": 0.78}, "frequency_below_which_heat_is_carried_cm-1": {"50%": 32, "90%": 55}, "percent_of_heat_by_frequency_cm-1": {"0 to 10": 6, "10 to 20": 22, "20 to 30": 18, "30 to 40": 23, "40 to 50": 17, "50 to 60": 5, "60 to 70": 3, "70 to 80": 2, "over 80": 3}, "percent_of_heat_by_branch": {"1": 38, "2": 29, "3": 25, "4": 2, "5": 1, "6": 1, "7 to 21": 4}, "modes_that_carry_the_most_heat": [{"branch": 1, "at": "q = (1/11, 0, 0)", "equivalent_wavevectors": 4, "frequency_cm-1": 10, "speed_km_per_s": 1.9, "lifetime_ps": 190, "percent_of_heat": 3.5}, {"branch": 3, "at": "q = (1/11, 0, 0)", "equivalent_wavevectors": 4, "frequency_cm-1": 17, "speed_km_per_s": 3.2, "lifetime_ps": 54, "percent_of_heat": 3.0}, {"branch": 3, "at": "q = (1/11, 0, 1/7)", "equivalent_wavevectors": 8, "frequency_cm-1": 26, "speed_km_per_s": 3.6, "lifetime_ps": 26, "percent_of_heat": 2.9}, {"branch": 2, "at": "q = (1/11, 0, 1/7)", "equivalent_wavevectors": 8, "frequency_cm-1": 16, "speed_km_per_s": 2.3, "lifetime_ps": 61, "percent_of_heat": 2.8}, {"branch": 3, "at": "q = (0, 0, 1/7)", "equivalent_wavevectors": 2, "frequency_cm-1": 15, "speed_km_per_s": 3.2, "lifetime_ps": 120, "percent_of_heat": 2.7}, {"branch": 1, "at": "q = (1/11, 0, 1/7)", "equivalent_wavevectors": 8, "frequency_cm-1": 10, "speed_km_per_s": 1.5, "lifetime_ps": 130, "percent_of_heat": 2.6}, {"branch": 1, "at": "q = (1/11, 1/11, 1/7)", "equivalent_wavevectors": 8, "frequency_cm-1": 14, "speed_km_per_s": 2.0, "lifetime_ps": 67, "percent_of_heat": 2.1}, {"branch": 2, "at": "q = (1/11, 0, 0)", "equivalent_wavevectors": 4, "frequency_cm-1": 13, "speed_km_per_s": 2.4, "lifetime_ps": 68, "percent_of_heat": 2.1}], "heat_capacity_weighted_anharmonic_linewidth_percent_of_frequency": 3.6, "that_linewidth_without_four_phonon_scattering_percent": 2.0, "cubic_forces_at_classical_thermal_displacements_percent_of_harmonic": 28, "four_phonon_percent_of_heat_carrying_phonons_scattering": 22, "tunnelling_percent_of_conductivity": 5}, "structure": {"cell": {"a": 5.744, "c": 10.655}, "sites": [["Cu", "2a", 0, 0, 0], ["In", "2b", 0, 0, 0.5], ["Ge", "2c", 0, 0.5, 0.25], ["Se", "8g", 0.2372, 0.232, 0.137]], "relaxed_in": "r²SCAN+rVV10", "starting_structure": "a calculated one from the Materials Project"}, "ground_state": {"method": "r²SCAN+rVV10", "program": "dft", "energy_above_hull_meV_per_atom": 0, "magnetic_order": "none"}, "notes_on_the_results": {"notes": ["The conductivity would be 31% higher without four-phonon scattering, and 1% lower in the relaxation-time approximation.", "Our own correction for the longest sound waves, which phono3py's mesh samples poorly, gives 11% of the conductivity.", "The grains' walls are taken to scatter every phonon. The conductivity in grains includes 0.11 W/(m K) of tunnelling, which was calculated again with the walls' scattering added to the modes' widths. The values by axis within one grain include tunnelling.", "Tunnelling isn't calculated again for the mean values without four-phonon scattering and with one isotope of each element, but is held at 0.11 W/(m K).", "By the fitted force constants, the lowest optical mode at Γ is 65 cm⁻¹, with 59% of its kinetic energy on Se, 23% on Cu and 15% on In; and the lowest mode of the waves that double the cell, at q = (1/2, 0, 1/2), is 40 cm⁻¹, with 50% of its kinetic energy on Se, 24% on In, 14% on Ge and 11% on Cu. A mode can be low because its atoms are heavy, so these shares needn't show which atom is held most loosely.", "A separate calculation of its harmonic spectrum, by frozen waves, found no imaginary mode at its own wavevectors."]}, "run_times": {"this_property": ["Drawing of randomly displaced supercells: 2 s on 4 vCPUs (AMD EPYC).", "r²SCAN+rVV10 single point, 140 runs: from 7 s (21 atoms, 18 k-points) to 35 s (35 atoms, 16 k-points) on 16 vCPUs, summing to 31 min.", "r²SCAN+rVV10 single point, 70 runs: from 11 s (21 atoms, 9 k-points) to 29 s (28 atoms, 9 k-points) on 4 vCPUs (AMD EPYC), summing to 25 min.", "r²SCAN DFPT permittivity and Born charges with their ground state (7 atoms, 128 k-points, 9×9×9 k-mesh for the density and further k-points of its own for the field's response): 85 s on 16 vCPUs (AMD EPYC).", "phono3py and FourPhonon, phonon Boltzmann transport with three-phonon scattering and randomly sampled four-phonon processes, after a fit of force constants to given forces (7 atoms, 1,694 three-phonon q-points): 4.5 min on 16 vCPUs (Intel Xeon).", "Together these used 11 vCPU-hours."]}}